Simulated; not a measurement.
{"formula": "Ag2TiSnS4", "space_group": "Pmn2_1", "property": "relaxed structure and formation energy", "method": {"name": "r²SCAN", "program": "dft", "known_error": "On compounds other than oxides and halides in our tests, it missed measured formation enthalpies by 0.06 eV per atom and volumes by 1.6% on average. Its competing phases and elements may have used one too. Put on one zero, their energies agreed within 0.13 meV per atom in nine of ten, but about one magnetic run in fifty ended in another state."}, "notes": ["The values with spin–orbit coupling rest on a further run, with no atom moved. All the others leave it out.", "The hull is built from a list of measured and predicted phases of these elements, in the same method. Most of those were relaxed by a learned potential and then loosely by DFT, which in a few left the potential's cell as it was.", "In our tests the cohesive energies of 22 transition metals missed by 0.4 eV per atom on average, and a compound carries its elements' errors in proportion.", "A label such as S1 counts that element's sites, in the structure's order.", "Our list of phases has no other structure of this formula, so none was compared.", "r²SCAN puts Cu's and Ag's filled d levels too high, so such a compound's gap is typically 0.6 to 1.1 eV too narrow, and can close."], "structure": {"cell": {"a": 9.053, "b": 6.612, "c": 6.393}, "sites": [["Ag", "4b", 0.2527, 0.1995, 0], ["Ti", "2a", 0, 0.6622, 0.0112], ["Sn", "2a", 0, 0.2623, 0.4764], ["S", "2a", 0, 0.3382, 0.8866], ["S", "2a", 0, 0.6463, 0.3752], ["S", "4b", 0.2017, 0.8254, 0.8952]], "relaxed_in": "r²SCAN", "before_relaxation": {"source": "a calculated one from the Alexandria database", "space_group": "Pmn2_1", "cell": {"a": 8.952, "b": 6.769, "c": 6.53}, "sites": [["Ag", "4b", 0.2494, 0.1924, 0], ["Ti", "2a", 0, 0.6703, 0.0081], ["Sn", "2a", 0, 0.2874, 0.4791], ["S", "2a", 0, 0.3503, 0.8911], ["S", "2a", 0, 0.6638, 0.3663], ["S", "4b", 0.2042, 0.8294, 0.8882]]}}, "values": {"formation_energy_eV_per_atom": -0.679, "energy_above_hull_meV_per_atom": 68, "cohesive_energy_eV_per_atom": 3.87, "band_gap_eV": 1.34, "gap_is_direct": false, "least_direct_gap_eV": 1.38, "density_g_per_cm3": 4.43, "volume_Å3_per_atom": 23.92, "magnetic_order": "none", "formation_energy_with_spin_orbit_eV_per_atom": -0.675, "band_gap_with_spin_orbit_eV": 1.3, "least_direct_gap_with_spin_orbit_eV": 1.34, "dimensions_of_bonding": 3, "is_polar": true, "nearest_neighbours_Å": {"Ti–S": 2.25, "Ag–S": 2.57, "Sn–S": 2.62}, "neighbours": {"Ag": "4 S (2 at 2.57, 1 at 2.59 and 1 at 2.60 Å) [AgS₄ tetrahedron, angles 96 to 123°]", "Ti": "4 S (2 at 2.25, 1 at 2.29 and 1 at 2.33 Å) [TiS₄ tetrahedron]", "Sn": "4 S (1 at 2.62, 1 at 2.67 and 2 at 2.81 Å) [SnS₄, with angles of 93, 99, 103 and 148°]", "S1": "1 Ti at 2.29 Å, 2 Ag at 2.57 Å and 1 Sn at 2.67 Å", "S2": "1 Ti at 2.33 Å, 2 Ag at 2.59 Å and 1 Sn at 2.62 Å", "S3": "1 Ti at 2.25 Å, 2 Ag at 2.57 and 2.60 Å and 1 Sn at 2.81 Å"}, "shortest_distances_of_other_pairs_Å": {"Ag–Sn": 3.79, "Ag–Ti": 3.82, "Ti–Sn": 3.98}, "lowest_mixture_of_other_formulas": [{"formula": "AgTiSnS4", "space_group": "Imma", "share_of_atoms": 0.875, "formation_energy_eV_per_atom": -0.854, "structure_is_by_analogy": true}, {"formula": "Ag", "share_of_atoms": 0.125}], "energy_above_that_mixture_meV_per_atom": 68}, "notes_on_the_results": {"notes": ["DFT reaches this structure both by itself and after a learned potential has taken the relaxation's first steps. No distortion of lower symmetry was looked for, except any that an order of spins or orbitals brings, so the crystal may be unstable against one.", "Through its 4 S, Ag shares corners with 4 Ag (Ag–S–Ag 107 to 126°), 4 Ti and 4 Sn. Through its 4 S, Ti shares corners with 8 Ag and 4 Sn. Through its 4 S, Sn shares corners with 8 Ag and 4 Ti.", "The formation energy is relative to fcc Ag, ω-Ti (lower in r²SCAN than its usual form), grey Sn and orthorhombic S₈.", "No moments survive from a start with parallel spins.", "The band gap is indirect, from the zone-boundary point k = (0.5, 0.5, 0.5) to the zone-boundary point k = (0.5, 0, 0.5). The least direct gap lies at the zone-boundary point k = (0.5, 0.5, 0.5). Here k is in the reciprocal axes of the conventional cell."]}, "run_times": {"relaxation_and_ground_state": ["The learned potential PET-MAD, first guess at the structure, which DFT may not use (16 atoms): 12 s on 4 vCPUs (AMD EPYC).", "r²SCAN single point, 4 runs (16 atoms): from 15 s (3×3×3 k-mesh) to 30 s (96 k-points) on 4 vCPUs (AMD EPYC), summing to 95 s.", "r²SCAN relaxation, 2 runs (16 atoms): 30 s (24 k-points, 7 steps) and 30 s (3×3×3 k-mesh, 6 steps) on 4 vCPUs (AMD EPYC).", "r²SCAN single point with band energies (16 atoms, 24 k-points, bands at 68 k-points): 14 s on 16 vCPUs (AMD EPYC).", "r²SCAN single point with band energies (16 atoms, 24 k-points, bands at 15 k-points): 20 s on 4 vCPUs (AMD EPYC).", "r²SCAN+SOC single point with band energies (16 atoms, 3×3×3 k-mesh, bands at 13 k-points): 37 s on 16 vCPUs (AMD EPYC).", "Together these used 26 vCPU-minutes."]}}